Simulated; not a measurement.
{"formula": "SrLa2Ta2N6", "space_group": "I4/mmm", "property": "effective masses", "method": {"name": "r²SCAN without spin–orbit coupling or phonons, as the bare bands' conductivity masses, averaged over each edge's carriers at 300 K", "program": "The DFT code and BoltzTraP2 26.3.1"}, "notes": ["A carrier's mass is the harmonic mean over directions.", "The distance to the next band is the least at one k-point, among the states within 0.1 eV of the edge.", "Values are capped at 50 mₑ. A heavier mass is only rough, and the interpolation's noise can make it far too light.", "Coordinates of k are in the reciprocal axes of the conventional cell."], "caution": "Some of these results are doubtful; see the notes after them.", "structure": {"cell": {"a": 4.079, "c": 20.369}, "sites": [["Sr", "2a", 0, 0, 0], ["La", "4e", 0, 0, 0.1794], ["Ta", "4e", 0, 0, 0.3957], ["N", "4e", 0, 0, 0.3021], ["N", "8g", 0, 0.5, 0.0895]], "relaxed_in": "r²SCAN", "starting_structure": "a calculated one, made by putting other elements into a structure from the Materials Project or the Crystallography Open Database and relaxing it with the learned potential PET-OMat"}, "values": {"electron_mass_mₑ": 0.27, "electron_masses_by_direction_mₑ": {"in the ab plane": 0.18, "along c": 45}, "electron_density_of_states_mass_mₑ": 0.7, "effective_density_of_conduction_states_at_300_K_per_cm3": 1.5e+19, "conduction_bottom_at": "Γ", "distance_to_the_next_conduction_band_eV": 0.05, "hole_mass_mₑ": 0.88, "hole_masses_by_direction_mₑ": {"in the ab plane": 0.59, "along c": "over 50"}, "hole_density_of_states_mass_mₑ": 1.8, "effective_density_of_valence_states_at_300_K_per_cm3": 6.2e+19, "valence_top_at": "zone-boundary point k = (0.5, 0.5, 0)", "distance_to_the_next_valence_band_eV": 0.09}, "ground_state": {"method": "r²SCAN", "program": "dft", "energy_above_hull_meV_per_atom": 0, "magnetic_order": "none"}, "notes_on_the_results": {"notes": ["Holes, whose edge lies at the zone-boundary point k = (0.5, 0.5, 0): 0.59 mₑ in the ab plane and 18000 along c, with a harmonic mean of 0.88. Their density-of-states mass, with all bands and valleys, is 1.82 mₑ. At the edge's own wavevector, the next band lies 0.13 eV lower. Among the states within 0.1 eV of the edge, that vertical distance falls to about 0.09 eV.", "The gap of these bands, 0.35 eV, is well under HSE06's with spin–orbit coupling, 0.84, so a light band's mass is probably too light.", "The remaining notes are on the crystal's structure and ground state.", "In r²SCAN, a gap as narrow as this crystal's is often half the real one, or less."], "on_the_method": {"known_error": "These bands' gap is far from HSE06's, which our tests don't cover, and a light band's mass can then be off by a factor of two or more."}}, "run_times": {"this_property": ["r²SCAN single point with band energies, 3 runs (11 atoms, 128 k-points): from 5 s (bands at 1 k-point) to 13 s (bands at 94 k-points) on 4 vCPUs (AMD EPYC), summing to 27 s.", "r²SCAN single point with band energies, 4 runs (11 atoms, 128 k-points): from 5 s (bands at 149 k-points) to 15 s (bands at 320 k-points) on 16 vCPUs (AMD EPYC), summing to 42 s.", "BoltzTraP2, band interpolation and Boltzmann transport (11 atoms, 4 bands, 408 irreducible k-points): 17 s on 4 vCPUs (AMD EPYC).", "Together these used 14 vCPU-minutes."]}}